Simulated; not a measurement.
{"formula": "DyIrGe2", "space_group": "Immm", "property": "relaxed structure and formation energy", "method": {"name": "r²SCAN", "program": "our DFT code", "known_error": "On compounds of trivalent lanthanides with 4f in the core in our tests, it missed measured volumes by 1.5% and five formation enthalpies by 0.1 eV per atom on average. Its competing phases and elements may have used any of our builds. Put on one zero, their energies agreed within 0.13 meV per atom in nine of ten, but about one magnetic run in fifty ended in another state."}, "notes": ["A learned potential took the relaxation's first steps, and DFT finished it. No distortion of lower symmetry was looked for, except any that an order of spins or orbitals brings, so the crystal may be unstable against one.", "The values with spin–orbit coupling rest on a further run, with no atom moved. All the others leave it out. The coupling's change in the states at the Fermi level is from a coarse mesh of k-points, which in our tests left it up to 0.06 per eV per atom off.", "The hull is built from a list of measured and predicted phases of these elements, in the same method. Most of those were relaxed by a learned potential and then loosely by DFT, which in a few left the potential's cell as it was.", "The states at the Fermi level are averaged over about 0.1 eV.", "A label such as Dy1 counts that element's sites, in the structure's order.", "The formation energy is relative to hcp Dy (taken without spin, though weak 5d moments would lower that metal by about 20 meV per atom in r²SCAN with 4f frozen), fcc Ir and diamond Ge.", "Our list of phases has no other structure of this formula, so none was compared.", "Dy is calculated as trivalent, with its 4f electrons held in the core, so their moment and levels are left out. Its PAW file is pslibrary's, regenerated with an added f projector that was set by agreement with VASP.", "Holding 4f in the core leaves false steps in formation energy from one lanthanide to the next. The energy above the hull mostly cancels these steps. A frozen 4f shell overstates the lanthanides' contraction.", "Its values with spin–orbit coupling are our DFT code's without it, plus the changes that VASP finds in r²SCAN, since our DFT code can't add it with our PAW files that hold 4f electrons in the core."], "values": {"formation_energy_eV_per_atom": -0.883, "energy_above_hull_meV_per_atom": 0, "band_gap_eV": 0.0, "states_at_fermi_level_per_eV_per_atom": 0.28, "unenhanced_sommerfeld_coefficient_mJ_per_K2_per_mol_of_atoms": 0.66, "density_g_per_cm3": 11.02, "volume_Å3_per_atom": 18.84, "magnetic_order_without_4f_moments": "none", "formation_energy_with_spin_orbit_eV_per_atom": -0.879, "band_gap_with_spin_orbit_eV": 0.0, "states_at_fermi_level_with_spin_orbit_per_eV_per_atom": 0.29, "dimensions_of_bonding": 3, "is_polar": false, "nearest_neighbours_Å": {"Ir–Ge": 2.45, "Ge–Ge": 2.46, "Dy–Ge": 2.93, "Dy–Ir": 3.16}, "neighbours": {"Dy1": "4 Ir at 3.16 Å and 10 Ge (4 at 3.24 and 6 at 3.37 Å)", "Dy2": "8 Ge (4 at 2.93, 2 at 2.97 and 2 at 3.06 Å) and 6 Ir (4 at 3.22 and 2 at 3.25 Å) [1 more Ge at 3.48 Å]", "Ir": "5 Ge at 2.45 to 2.61 Å and 5 Dy (2 at 3.16, 2 at 3.22 and 1 at 3.25 Å)", "Ge1": "2 Ir at 2.45 Å, 1 Ge at 2.48 Å and 4 Dy at 3.37 Å [4 more Ge at 3.21 Å]", "Ge2": "1 Ge at 2.46 Å, 2 Ir at 2.48 Å and 6 Dy (2 at 2.97 and 4 at 3.24 Å)", "Ge3": "3 Ir (2 at 2.46 and 1 at 2.61 Å), 1 Ge at 2.72 Å and 4 Dy (2 at 2.93, 1 at 3.06 and 1 at 3.37 Å) [4 more Ge at 3.14 to 3.21 Å]"}, "shortest_distances_of_other_pairs_Å": {"Dy–Dy": 3.92, "Ir–Ir": 3.98}, "lowest_mixture_of_other_formulas": [{"formula": "Dy5Ir4Ge10", "space_group": "P4/mbm", "share_of_atoms": 0.72, "formation_energy_eV_per_atom": -0.849, "structure_is_from": "the Materials Project"}, {"formula": "Dy2Ir3Ge5", "space_group": "Ibam", "share_of_atoms": 0.151, "formation_energy_eV_per_atom": -0.785, "structure_is_from": "the Materials Project"}, {"formula": "Dy4Ir7Ge6", "space_group": "Im-3m", "share_of_atoms": 0.129, "formation_energy_eV_per_atom": -0.964, "structure_is_from": "the Materials Project"}], "energy_above_that_mixture_meV_per_atom": -29}, "structure": {"cell": {"a": 4.252, "b": 8.828, "c": 16.055}, "sites": [["Dy", "4g", 0, 0.2395, 0], ["Dy", "4i", 0, 0, 0.2057], ["Ir", "8l", 0, 0.2486, 0.3549], ["Ge", "4i", 0, 0, 0.4227], ["Ge", "4j", 0.5, 0, 0.0766], ["Ge", "8l", 0, 0.3461, 0.2013]], "relaxed_in": "r²SCAN", "before_relaxation": {"source": "a calculated one from the Materials Project", "space_group": "Immm", "cell": {"a": 4.254, "b": 8.833, "c": 16.052}, "sites": [["Dy", "4g", 0, 0.2383, 0], ["Dy", "4i", 0, 0, 0.2055], ["Ir", "8l", 0, 0.2486, 0.3547], ["Ge", "4i", 0, 0, 0.4228], ["Ge", "4j", 0.5, 0, 0.0767], ["Ge", "8l", 0, 0.3467, 0.2012]]}}, "measured": ["The measured magnetic order is antiferromagnetic, by magnetometry (Gil et al., Journal of Alloys and Compounds, 2001). The calculation holds the 4f electrons of Dy in the core, and so leaves out their moments.", "A real order can be non-collinear, or repeat over a longer distance than any of the few arrangements that are calculated."], "notes_on_the_results": {"notes": ["The relaxed crystal is itself among the listed phases, one from the Materials Project, and the Materials Project or the COD lists a sample in its space group.", "No lower state came from starting with parallel spins.", "Its electrons could fill whole bands, but these overlap the next by at least 1.98 eV."]}, "run_times": {"relaxation_and_ground_state": ["The learned potential PET-OMat, first guess at the structure, which DFT may not use (16 atoms): 8 s on 4 vCPUs (Intel Xeon).", "Our DFT code, r²SCAN single point, 2 runs (16 atoms): 15 s (135 k-points, light settings) and 27 s (40 k-points, spin-polarised) on 4 vCPUs (AMD EPYC).", "Our DFT code, r²SCAN single point, 3 runs (16 atoms): from 12 s (135 k-points, spin-polarised, light settings) to 17 s (288 k-points) on 16 vCPUs (AMD EPYC), summing to 42 s.", "Our DFT code, r²SCAN relaxation (16 atoms, 135 k-points, 5 steps): 18 s on 16 vCPUs (AMD EPYC).", "Our DFT code, r²SCAN single point with band energies (16 atoms, 160 k-points, bands at 146 k-points): 28 s on 16 vCPUs (AMD EPYC)."]}}